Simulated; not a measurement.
{"formula": "CoB", "space_group": "Pnma", "property": "a structure, formation energy and energy above competing phases from up to four learned potentials", "method": {"name": "a look by learned potentials, starting from the crystal as relaxed in r²SCAN", "program": "UPET 0.3.1; MACE 0.3.16; ASE 3.30", "run_in": "the learned potential PET-OMATPES", "as_run": ["Learned potentials relaxed the crystal again, with its symmetry kept, so the structure and all values here come from their relaxations and not from DFT's. They give no moments and no gap. This is PET-OMATPES's structure."], "in_general": "Up to four learned potentials, and not DFT, relax the crystal, its elements and its likeliest competing phases: PET-MAD 1.6 and PET-OMATPES, which learned r²SCAN, and PET-OMat and MACE-MPA-0, which learned PBE. The first that suits it gives the values. None has dispersion or tells magnetic orders apart. For nine in ten dense, nonmagnetic crystals, volume was within 1% of r²SCAN's, and energy above competing phases within 25 meV per atom. ASE relaxes each structure, and our own scripts compare their energies. A gas is taken as a solid, with a fixed correction to r²SCAN's gas in the potentials that learned that functional.", "caveats": ["In our tests against r²SCAN, PET-OMATPES's formation energies were typically 0.1 eV too low for each Co (with a scatter of 0.1)."]}, "notes": ["potential | learned from | space group | volume (Å³ per atom) | formation energy (eV per atom) | height above the lowest mixture (meV per atom) | height above the formula's lowest other listed structure (meV per atom)", "Fixed settings of the potentials' relaxations of a crystal and its competing phases, unless a run says otherwise: BFGS moves the atoms and the cell together, in steps of up to 0.15 Å, until the forces are under 0.003 eV/Å or ten energies in a row lie within 0.04 meV per atom. It stops after 300 steps, or fewer in a cell of over 20 atoms, and has then settled only if its energy moved by under 2 meV per atom in the last fifth of those steps."], "values": {"volume_in_a_learned_potential_at_its_own_relaxed_structure_in_Å³_per_atom": 7.56, "formation_energy_in_a_learned_potential_at_its_own_relaxed_structures_in_eV_per_atom": -0.308, "energy_above_competing_phases_in_a_learned_potential_at_its_own_relaxed_structures_in_meV_per_atom": -141}, "structure": {"cell": {"a": 5.114, "b": 3.044, "c": 3.881}, "sites": [["Co", "4c", 0.1771, 0.25, 0.1275], ["B", "4c", 0.0323, 0.25, 0.6251]], "relaxed_in": "r²SCAN", "starting_structure": "a measured one from the Crystallography Open Database"}, "notes_on_the_results": {"notes": ["Learned potentials relaxed the crystal again, with its symmetry kept, so the structure and all values here come from their relaxations and not from DFT's. They give no moments and no gap. This is PET-OMATPES's structure.", "Relaxed CoB: space group Pnma, 8 atoms in the primitive cell, 7.56 Å³ per atom, 7.66 g/cm³", "{\"group\": \"Pnma\", \"cell\": {\"a\": 5.152, \"b\": 3.033, \"c\": 3.87}, \"sites\": [[\"Co\", \"4c\", 0.1808, 0.25, 0.1238], [\"B\", \"4c\", 0.0352, 0.25, 0.6263]]}", "Neighbours: Co has 7 B at 2.07 to 2.12 Å and 8 Co (4 at 2.56, 2 at 2.59 and 2 at 2.75 Å). B has 2 B at 1.84 Å (111° apart) and 7 Co at 2.07 to 2.12 Å.", "PET-OMATPES | r²SCAN | Pnma | 7.56 | −0.308 | −141 | −18", "PET-OMat | PBE | Pnma | 7.77 | −0.378 | −135 | −13", "MACE-MPA-0 | PBE | Pnma | 7.76 | −0.355 | −88 | −17", "Each potential's energies are on its own scale. It relaxed the elements too, and the listed phases that were likeliest to compete: 5 compounds of other formulas and 2 other structures of this formula. In PET-OMATPES the energy above these competing phases is −141 meV per atom, which is the height above the mixture.", "PET-MAD is left out, since it learned from calculations without spin. Given the above, the following numbers count as no result, and can be far off. PET-MAD gave a volume of 7.53 Å³ per atom, a formation energy of −0.575 eV per atom, a height of −163 meV per atom above the lowest mixture and a height of −15 meV per atom above the formula's lowest other listed structure.", "In PET-OMATPES and PET-OMat, the lowest mixture is 79% Co₄B₃ (structure by analogy, space group C2/c) and 21% Co₅B₁₆ (from the Materials Project, space group Pmma), by atoms. In MACE-MPA-0, it is 79% Co₄B₃ (structure by analogy, space group Pnma) and 21% Co₅B₁₆ (from the Materials Project, space group Pmma), by atoms. In PET-MAD, it is 50% Co₃B₄ (structure by analogy, space group Immm) and 50% Co₄B₃ (structure by analogy, space group Pnma), by atoms. In PET-OMATPES, PET-OMat and PET-MAD, the formula's lowest other listed structure is CoB (structure by analogy, space group Cmcm). In MACE-MPA-0, it is CoB (structure by analogy, space group I4_1/amd).", "In our tests against r²SCAN, PET-OMATPES's formation energies were typically 0.1 eV too low for each Co (with a scatter of 0.1). The two that learned PBE differ by over 40 meV per atom in a height, although their atoms are arranged alike, so at least one of them is far off here.", "Relaxing the crystal took 10 steps in PET-OMATPES (from PET-OMat's result), 10 steps in PET-OMat and 15 steps in MACE-MPA-0."]}, "run_times": {"this_calculation": ["The learned potentials MACE-MPA-0, PET-MAD, PET-OMat and PET-OMATPES, relaxation in each, 12 runs: from 15 s (2 atoms) to 79 s (42 atoms) on 4 vCPUs, summing to 6.6 min."]}}